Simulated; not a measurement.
{"series": "The cleavage of NbAs-type crystals on (1 0 0)", "what_changes": "the crystal", "about": "These values are gathered from the members' own records, and the series may have further members that aren't given here. A pair of members is compared in the methods that have both. The methods disagree on it if two put it in opposite orders, each by more than any stated margin, and it's otherwise too close to tell if one is within that margin. Signs are counted likewise. A percentage is null where the mean size is within the margin. Agreement between methods doesn't show that they're right.", "quantities": [{"quantity": "the lowest relaxed work of separation, in J/m²", "methods_and_checks": ["The work of separation is the energy to part the crystal at a cut, per unit area, and so is the sum of the two new faces' energies. The rigid one moves the two sides apart with no atom relaxed, and the traction is its slope with the opening. r²SCAN relaxed a member in VASP 6.6.1 (a patched build), and any other functional is a single point on its structures, strained to its own lattice but for HSE06 and r²SCAN+rVV10. The main method missed its check against published measurements, most of them taken from abstracts or at second hand: Griffith's toughness was off by 64% (1.3 MPa√m) at the median of 12 measured planes of metallic crystals, and too low in 9, as plastic flow adds to the real one, and the order was right in 60% of the pairs whose measurements differ by over 30%. The plane of lowest toughness was one that is seen to cleave most readily in 36 of 47 crystals."], "members": [{"member": "NbP", "note": "No wider cell was searched. From either of two starts, a single point for PBEsol's value kept under half the moments of the state that it repeats, so it may be another magnetic state's. r²SCAN gave the host's atoms at the faces moments of up to 0.58 μB, though the crystal isn't a magnet. It tends to overstate metals' magnetism.", "r2SCAN": 5.23, "PBEsol": 5.75, "RPBE": 4.51, "r2SCAN+rVV10": 5.8}, {"member": "TaP", "note": "No wider cell was searched. From either of two starts, a single point for PBEsol's value kept under half the moments of the state that it repeats, so it may be another magnetic state's. r²SCAN gave the host's atoms at the faces moments of up to 0.5 μB, though the crystal isn't a magnet. It tends to overstate metals' magnetism. Even in the plane's own cell, the clean faces are a reconstruction that the search found, and which may need heat to form. Relaxed as they were cut, their work without spin is 0.87 J/m², or 17%, higher.", "r2SCAN": 5.05, "PBEsol": 5.43, "RPBE": 4.33, "r2SCAN+rVV10": 5.63}], "agreement": {"margin": 0.03, "all methods": {"on_each_member's_sign": {"agree": 2, "disagree": 0}, "on_each_pair's_order": {"agree": 1, "disagree": 0}}, "PBEsol against r2SCAN": {"on_each_member's_sign": {"agree": 2, "disagree": 0}, "on_each_pair's_order": {"agree": 1, "disagree": 0}, "mean_difference": 0.45, "mean_absolute_difference_as_percent_of_the_mean_size": 8.8, "mean_absolute_difference_in_changes_between_members_as_percent_of_their_mean_size": 77.8}, "RPBE against r2SCAN": {"on_each_member's_sign": {"agree": 2, "disagree": 0}, "on_each_pair's_order": {"agree": 1, "disagree": 0}, "mean_difference": -0.72, "mean_absolute_difference_as_percent_of_the_mean_size": 14.0, "mean_absolute_difference_in_changes_between_members_as_percent_of_their_mean_size": 0.0}, "r2SCAN+rVV10 against r2SCAN": {"on_each_member's_sign": {"agree": 2, "disagree": 0}, "on_each_pair's_order": {"agree": 1, "disagree": 0}, "mean_difference": 0.575, "mean_absolute_difference_as_percent_of_the_mean_size": 11.2, "mean_absolute_difference_in_changes_between_members_as_percent_of_their_mean_size": 5.6}}}, {"quantity": "the rigid work of separation, in J/m²", "methods_and_checks": ["The work of separation is the energy to part the crystal at a cut, per unit area, and so is the sum of the two new faces' energies. The rigid one moves the two sides apart with no atom relaxed, and the traction is its slope with the opening. r²SCAN relaxed a member in VASP 6.6.1 (a patched build), and any other functional is a single point on its structures, strained to its own lattice but for HSE06 and r²SCAN+rVV10. The main method missed its check against published measurements, most of them taken from abstracts or at second hand: Griffith's toughness was off by 64% (1.3 MPa√m) at the median of 12 measured planes of metallic crystals, and too low in 9, as plastic flow adds to the real one, and the order was right in 60% of the pairs whose measurements differ by over 30%. The plane of lowest toughness was one that is seen to cleave most readily in 36 of 47 crystals."], "members": [{"member": "NbP", "note": "No wider cell was searched. From either of two starts, a single point for PBEsol's value kept under half the moments of the state that it repeats, so it may be another magnetic state's. r²SCAN gave the host's atoms at the faces moments of up to 0.58 μB, though the crystal isn't a magnet. It tends to overstate metals' magnetism.", "r2SCAN": 5.92, "PBEsol": 6.23, "RPBE": 5.17, "r2SCAN+rVV10": 6.47}, {"member": "TaP", "note": "No wider cell was searched. From either of two starts, a single point for PBEsol's value kept under half the moments of the state that it repeats, so it may be another magnetic state's. r²SCAN gave the host's atoms at the faces moments of up to 0.5 μB, though the crystal isn't a magnet. It tends to overstate metals' magnetism. Even in the plane's own cell, the clean faces are a reconstruction that the search found, and which may need heat to form. Relaxed as they were cut, their work without spin is 0.87 J/m², or 17%, higher.", "r2SCAN": 6.33, "PBEsol": 6.57, "RPBE": 5.5, "r2SCAN+rVV10": 6.92}], "agreement": {"margin": 0.03, "all methods": {"on_each_member's_sign": {"agree": 2, "disagree": 0}, "on_each_pair's_order": {"agree": 1, "disagree": 0}}, "PBEsol against r2SCAN": {"on_each_member's_sign": {"agree": 2, "disagree": 0}, "on_each_pair's_order": {"agree": 1, "disagree": 0}, "mean_difference": 0.275, "mean_absolute_difference_as_percent_of_the_mean_size": 4.5, "mean_absolute_difference_in_changes_between_members_as_percent_of_their_mean_size": 17.1}, "RPBE against r2SCAN": {"on_each_member's_sign": {"agree": 2, "disagree": 0}, "on_each_pair's_order": {"agree": 1, "disagree": 0}, "mean_difference": -0.79, "mean_absolute_difference_as_percent_of_the_mean_size": 12.9, "mean_absolute_difference_in_changes_between_members_as_percent_of_their_mean_size": 19.5}, "r2SCAN+rVV10 against r2SCAN": {"on_each_member's_sign": {"agree": 2, "disagree": 0}, "on_each_pair's_order": {"agree": 1, "disagree": 0}, "mean_difference": 0.57, "mean_absolute_difference_as_percent_of_the_mean_size": 9.3, "mean_absolute_difference_in_changes_between_members_as_percent_of_their_mean_size": 9.8}}}, {"quantity": "the peak of the rigid traction, in GPa", "methods_and_checks": ["The work of separation is the energy to part the crystal at a cut, per unit area, and so is the sum of the two new faces' energies. The rigid one moves the two sides apart with no atom relaxed, and the traction is its slope with the opening. r²SCAN relaxed a member in VASP 6.6.1 (a patched build), and any other functional is a single point on its structures, strained to its own lattice but for HSE06 and r²SCAN+rVV10. The main method missed its check against published measurements, most of them taken from abstracts or at second hand: Griffith's toughness was off by 64% (1.3 MPa√m) at the median of 12 measured planes of metallic crystals, and too low in 9, as plastic flow adds to the real one, and the order was right in 60% of the pairs whose measurements differ by over 30%. The plane of lowest toughness was one that is seen to cleave most readily in 36 of 47 crystals."], "members": [{"member": "NbP", "note": "No wider cell was searched. From either of two starts, a single point for PBEsol's value kept under half the moments of the state that it repeats, so it may be another magnetic state's. r²SCAN gave the host's atoms at the faces moments of up to 0.58 μB, though the crystal isn't a magnet. It tends to overstate metals' magnetism.", "r2SCAN": 38.6, "PBEsol": 40.8, "RPBE": 35.4, "r2SCAN+rVV10": 39.9}, {"member": "TaP", "note": "No wider cell was searched. From either of two starts, a single point for PBEsol's value kept under half the moments of the state that it repeats, so it may be another magnetic state's. r²SCAN gave the host's atoms at the faces moments of up to 0.5 μB, though the crystal isn't a magnet. It tends to overstate metals' magnetism. Even in the plane's own cell, the clean faces are a reconstruction that the search found, and which may need heat to form. Relaxed as they were cut, their work without spin is 0.87 J/m², or 17%, higher.", "r2SCAN": 42.5, "PBEsol": 44.0, "RPBE": 38.6, "r2SCAN+rVV10": 43.9}], "agreement": {"margin": 0.3, "all methods": {"on_each_member's_sign": {"agree": 2, "disagree": 0}, "on_each_pair's_order": {"agree": 1, "disagree": 0}}, "PBEsol against r2SCAN": {"on_each_member's_sign": {"agree": 2, "disagree": 0}, "on_each_pair's_order": {"agree": 1, "disagree": 0}, "mean_difference": 1.85, "mean_absolute_difference_as_percent_of_the_mean_size": 4.6, "mean_absolute_difference_in_changes_between_members_as_percent_of_their_mean_size": 17.9}, "RPBE against r2SCAN": {"on_each_member's_sign": {"agree": 2, "disagree": 0}, "on_each_pair's_order": {"agree": 1, "disagree": 0}, "mean_difference": -3.55, "mean_absolute_difference_as_percent_of_the_mean_size": 8.8, "mean_absolute_difference_in_changes_between_members_as_percent_of_their_mean_size": 17.9}, "r2SCAN+rVV10 against r2SCAN": {"on_each_member's_sign": {"agree": 2, "disagree": 0}, "on_each_pair's_order": {"agree": 1, "disagree": 0}, "mean_difference": 1.35, "mean_absolute_difference_as_percent_of_the_mean_size": 3.3, "mean_absolute_difference_in_changes_between_members_as_percent_of_their_mean_size": 2.6}}}, {"quantity": "Griffith's toughness at its least, in MPa√m", "methods_and_checks": ["The work of separation is the energy to part the crystal at a cut, per unit area, and so is the sum of the two new faces' energies. The rigid one moves the two sides apart with no atom relaxed, and the traction is its slope with the opening. r²SCAN relaxed a member in VASP 6.6.1 (a patched build), and any other functional is a single point on its structures, strained to its own lattice but for HSE06 and r²SCAN+rVV10. The main method missed its check against published measurements, most of them taken from abstracts or at second hand: Griffith's toughness was off by 64% (1.3 MPa√m) at the median of 12 measured planes of metallic crystals, and too low in 9, as plastic flow adds to the real one, and the order was right in 60% of the pairs whose measurements differ by over 30%. The plane of lowest toughness was one that is seen to cleave most readily in 36 of 47 crystals."], "members": [{"member": "NbP", "note": "No wider cell was searched. From either of two starts, a single point for PBEsol's value kept under half the moments of the state that it repeats, so it may be another magnetic state's. r²SCAN gave the host's atoms at the faces moments of up to 0.58 μB, though the crystal isn't a magnet. It tends to overstate metals' magnetism.", "r2SCAN": 1.24}, {"member": "TaP", "note": "No wider cell was searched. From either of two starts, a single point for PBEsol's value kept under half the moments of the state that it repeats, so it may be another magnetic state's. r²SCAN gave the host's atoms at the faces moments of up to 0.5 μB, though the crystal isn't a magnet. It tends to overstate metals' magnetism. Even in the plane's own cell, the clean faces are a reconstruction that the search found, and which may need heat to form. Relaxed as they were cut, their work without spin is 0.87 J/m², or 17%, higher.", "r2SCAN": 1.27}]}]}